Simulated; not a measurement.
{"formula": "HfTi2Al", "space_group": "P4/mmm", "property": "magnetic moments under pressure", "method": {"name": "r²SCAN, from cells of slightly less and more volume with the shape and atoms relaxed, at 0 K", "program": "dft", "known_error": "In our tests of r²SCAN on three strongly magnetic metals, the net moment's fall with pressure was within 12% of the measured one in two of them, but three times too small in YFe₂, and in 29 crystals whose d ln m/d ln V was 1 or more, another meta-GGA found no magnetic order in half, and typically differed by a factor of two in the rest."}, "notes": ["The values leave out spin–orbit coupling.", "The remaining notes are on the crystal's structure and ground state.", "r²SCAN can give a metal moments that are too large, or that the real one lacks, and can choose the wrong order."], "caution": "The crystal's structure or ground state is in some doubt; see the notes after the results.", "structure": {"cell": {"a": 4.166, "c": 4.126}, "sites": [["Hf", "1a", 0, 0, 0], ["Ti", "2e", 0, 0.5, 0.5], ["Al", "1c", 0.5, 0.5, 0]], "relaxed_in": "r²SCAN", "starting_structure": "a calculated one from the Alexandria database"}, "values": {"log_moment_slope_with_log_volume": 4.43, "hydrostatic_bulk_modulus_GPa": 104}, "ground_state": {"method": "r²SCAN", "program": "dft", "energy_above_hull_meV_per_atom": 35, "magnetic_order": "antiferromagnetic"}, "notes_on_the_results": {"notes": ["With 2% less and more volume (steps of 0.02 in ln V), and the shape and atoms relaxed, in the same magnetic order, the pressure changes by +2.16 and −2.01 GPa, which is a bulk modulus of 104 GPa. Each 1% of volume changes a by 0.35% and c by 0.29%.", "The integral of the spin density's size, which is 0.44 μB per atom, changes by −9.20% when squeezed and by +8.51% when stretched, so d ln m/d ln V is 4.43.", "The remaining notes are on the crystal's structure and ground state.", "Another structure of this formula, one from OQMD in space group Cmcm, lies 21 meV per atom below the crystal."]}, "run_times": {"this_property": ["r²SCAN relaxation in a fixed cell, 5 runs (8 atoms, 576 k-points, spin-polarised, 1 step): 17 to 29 s each on 16 vCPUs (Intel Xeon), summing to 1.7 min."]}}